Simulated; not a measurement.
{"formula": "Ba2CaGa2As4", "space_group": "C2/m", "property": "lattice thermal conductivity", "of": {"temperature_K": 600}, "method": {"name": "the phonons' Boltzmann equation with three-phonon, four-phonon and isotope scattering, and wave-like tunnelling between branches, on forces from r²SCAN+rVV10", "program": "The DFT code, phono3py 4.13 and FourPhonon 1.3, with our own scripts for the force constants", "known_error": "In our test of r²SCAN near 300 K on 7 crystals with such strongly damped phonons, it was typically a factor of 1.4 from the measured value, and mostly too low."}, "notes": ["Ba and Ca are ordered here on sites with like surroundings, over which a real sample may mix them at random. The conductivity is the ordered model's. Scattering by disorder is left out, so the disordered alloy's may be several times lower, above all where it mixes unlike masses.", "The conductivity is a mean over directions, for the perfect lattice as it is at 0 K, whether or not that survives to this temperature.", "The force constants were fitted to the forces in 158 randomly displaced supercells, without the long-range forces of Born charges, for which the crystal's gap in r²SCAN+rVV10 is too narrow.", "The strongest bonds set the cubic forces' share, which says little of a loosely held atom.", "The carriers' medians are weighted by the heat that each mode carries, and that of the free path needn't be the product of the other two. These medians follow whichever modes still carry the heat, so more scattering can raise them.", "The carriers' speed along a direction is only its part that way, and the figures that name no direction are of the mean.", "Branches are counted from the lowest at each wavevector.", "The phonons' mesh has 1,350 wavevectors, and a listed mode's share of the heat is that of all its equivalent wavevectors together. The modes nearest Γ also stand for the longer waves that the mesh misses, so their shares, and those of the lowest frequencies, depend on the mesh.", "Tunnelling between branches is in the conductivity, and is left out of the shares of the heat and of the medians.", "An element's sites are numbered in the order in which the structure lists them.", "Wavevectors q are in the reciprocal axes of the conventional cell."], "caution": "Some of these results are doubtful; see the notes after them.", "structure": {"cell": {"a": 15.885, "b": 4.15, "c": 7.72, "beta": 109.42}, "sites": [["Ba", "4i", 0.1259, 0, 0.5521], ["Ca", "2a", 0, 0, 0], ["Ga", "4i", 0.3338, 0, 0.023], ["As", "4i", 0.2106, 0, 0.1816], ["As", "4i", 0.4784, 0, 0.255]], "relaxed_in": "r²SCAN+rVV10", "starting_structure": "a calculated one from the Alexandria database"}, "values": {"conductivity_W_per_m_K": 1.0, "conductivity_by_axis_W_per_m_K": {"a": 0.8, "b": 1.5, "c": 0.73}, "principal_conductivities_W_per_m_K": [0.72, 0.85, 1.5], "isotopically_pure_conductivity_W_per_m_K": 1.0, "conductivity_in_100_nm_grains_W_per_m_K": 0.87, "conductivity_by_axis_within_one_100_nm_grain_W_per_m_K": {"a": 0.67, "b": 1.3, "c": 0.6}, "frequency_below_which_heat_is_carried_in_100_nm_grains_cm-1": {"50%": 47, "90%": 107}, "percent_of_heat_by_the_lowest_three_branches_in_100_nm_grains": 67, "lattice_thermal_diffusivity_mm2_per_s": 0.67, "isochoric_heat_capacity_MJ_per_m3_K": 1.54, "heat_carriers": {"median_free_path_nm": 10, "median_speed_km_per_s": 2.0, "median_lifetime_ps": 4.8, "percent_of_heat_capacity_that_carries_half_the_heat": 1.2}, "heat_carriers_along_the_best_direction": {"median_speed_km_per_s": 1.4, "median_lifetime_ps": 3.8, "percent_of_heat_capacity_that_carries_half_the_heat": 1.6}, "heat_carriers_along_the_worst_direction": {"median_speed_km_per_s": 1.4, "median_lifetime_ps": 6.5, "percent_of_heat_capacity_that_carries_half_the_heat": 0.41}, "frequency_below_which_heat_is_carried_cm-1": {"50%": 42, "90%": 97}, "percent_of_heat_by_frequency_cm-1": {"0 to 20": 14, "20 to 40": 35, "40 to 60": 23, "60 to 80": 12, "80 to 100": 7, "100 to 120": 4, "120 to 140": 1, "over 140": 4}, "percent_of_heat_by_branch": {"1": 21, "2": 25, "3": 26, "4": 4, "5": 4, "6": 2, "7 to 27": 17}, "modes_that_carry_the_most_heat": [{"branch": 3, "at": "q = (0, 1/15, 0)", "equivalent_wavevectors": 2, "frequency_cm-1": 23, "speed_km_per_s": 4.2, "lifetime_ps": 38, "percent_of_heat": 4.0}, {"branch": 3, "at": "q = (0, 0, 1/9)", "equivalent_wavevectors": 2, "frequency_cm-1": 21, "speed_km_per_s": 4.0, "lifetime_ps": 27, "percent_of_heat": 2.3}, {"branch": 3, "at": "q = (1/5, 1/15, 0)", "equivalent_wavevectors": 4, "frequency_cm-1": 28, "speed_km_per_s": 4.0, "lifetime_ps": 11, "percent_of_heat": 1.6}, {"branch": 3, "at": "q = (1/5, 0, 0)", "equivalent_wavevectors": 2, "frequency_cm-1": 17, "speed_km_per_s": 3.8, "lifetime_ps": 21, "percent_of_heat": 1.4}, {"branch": 3, "at": "q = (1/5, 1/15, −1/9)", "equivalent_wavevectors": 4, "frequency_cm-1": 30, "speed_km_per_s": 3.8, "lifetime_ps": 10, "percent_of_heat": 1.4}, {"branch": 2, "at": "q = (1/5, 1/15, 0)", "equivalent_wavevectors": 4, "frequency_cm-1": 17, "speed_km_per_s": 2.3, "lifetime_ps": 22, "percent_of_heat": 1.1}, {"branch": 2, "at": "q = (0, 1/15, 1/9)", "equivalent_wavevectors": 4, "frequency_cm-1": 18, "speed_km_per_s": 2.3, "lifetime_ps": 21, "percent_of_heat": 1.0}, {"branch": 3, "at": "q = (1/5, 0, −1/9)", "equivalent_wavevectors": 2, "frequency_cm-1": 20, "speed_km_per_s": 3.6, "lifetime_ps": 16, "percent_of_heat": 1.0}], "heat_capacity_weighted_anharmonic_linewidth_percent_of_frequency": 4.4, "cubic_forces_at_classical_thermal_displacements_percent_of_harmonic": 29, "four_phonon_percent_of_heat_carrying_phonons_scattering": 10, "tunnelling_percent_of_conductivity": 14}, "ground_state": {"method": "r²SCAN+rVV10", "program": "dft", "energy_above_hull_meV_per_atom": 6, "magnetic_order": "none"}, "notes_on_the_results": {"notes": ["The direction of the lowest principal value lies 18° from c.", "The conductivity would be 10% higher without four-phonon scattering, and 1% lower in the relaxation-time approximation.", "Our own correction for the longest sound waves, which phono3py's mesh samples poorly, gives 9% of the conductivity.", "The grains' walls are taken to scatter every phonon. The conductivity in grains includes 0.14 W/(m K) of tunnelling, which was calculated again with the walls' scattering added to the modes' widths. The values by axis within one grain include tunnelling.", "Tunnelling isn't calculated again for the mean values without four-phonon scattering and with one isotope of each element, but is held at 0.14 W/(m K).", "By the fitted force constants, the lowest optical mode at Γ is 58 cm⁻¹, moving the atoms mostly along b, with 96% of its kinetic energy on Ba; and the lowest mode of the waves that double the cell, at q = (0, 0, 1/2), is 33 cm⁻¹, moving the atoms mostly along b, with 40% of its kinetic energy on As (25% on As1 and 15% on As2), 31% on Ba and 24% on Ga. Under 40 cm⁻¹ the fit can be off by tens of cm⁻¹, and can hide a weak instability. A mode can be low because its atoms are heavy, so these shares needn't show which atom is held most loosely.", "At 600 K its phonons are strongly damped. Heat then also shifts their frequencies, which is left out, and can change the value by a third or more.", "A separate calculation of its harmonic spectrum, by frozen waves, found no imaginary mode at its own wavevectors.", "The remaining notes are on the crystal's structure and ground state.", "In r²SCAN+rVV10, a gap as narrow as this crystal's is often half the real one, or less."]}, "run_times": {"this_property": ["Drawing of randomly displaced supercells: 1 s on 4 vCPUs (AMD EPYC).", "r²SCAN+rVV10 single point, 162 runs: from 9 s (36 atoms, 18 k-points) to 50 s (45 atoms, 24 k-points) on 16 vCPUs (AMD EPYC), summing to 62 min.", "phono3py and FourPhonon, phonon Boltzmann transport with three-phonon scattering and randomly sampled four-phonon processes, after a fit of force constants to given forces (9 atoms, 1,350 three-phonon q-points): 6.0 min on 16 vCPUs (AMD EPYC).", "Together these used 18 vCPU-hours."]}}